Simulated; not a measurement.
{"formula": "LiHg3", "space_group": "P6_3/mmc", "property": "surface energy and work function", "of": {"face": "(1 0 -1 1)", "termination": "2 Hg, with LiHg at 1.21 Å beneath it as cut"}, "method": {"name": "r²SCAN on a slab", "program": "dft", "known_error": "In our r²SCAN tests, work functions were 0.2 eV too low on average and up to 0.7 (37 faces of 16 crystals), and five elements' mean surface energies within 21% of measurement; compounds' are untested."}, "notes": ["The surface stress is rough: in our test on one face of a metal, it went from 0.8 to 1.9 N/m with the mesh and the thickness.", "The cut breaks 21.2 Hg–Hg (3.07 to 3.11 Å) and 21.2 Li–Hg (3.01 to 3.21 Å) bonds per nm², for the two new faces together.", "The slab is bare and stoichiometric. A learned potential (PET-OMat) chose its cut and starting positions, from which r²SCAN relaxed it, with its middle held. A reconstruction may have been missed, and no other thickness was tried.", "The values leave out spin–orbit coupling."], "caution": "The crystal's structure or ground state is in some doubt; see the notes after the results.", "structure": {"cell": {"a": 6.415, "c": 4.824}, "sites": [["Li", "2c", "1/3", "2/3", 0.25], ["Hg", "6h", 0.8285, 0.657, 0.25]], "relaxed_in": "r²SCAN", "starting_structure": "a calculated one from the Materials Project", "slab": {"atoms": 24, "thickness_A": 10.9, "surface_cell": {"a": 6.41, "b": 8.03, "gamma": 66.4}}}, "values": {"surface_energy_J_per_m2": 0.45, "work_function_eV": 3.94, "tensile_surface_stress_averaged_over_directions_N_per_m": 0.7, "outer_atoms_move_out_from_slab_middle_A": {"Hg": 0.07}}, "ground_state": {"method": "r²SCAN", "program": "dft", "energy_above_hull_meV_per_atom": 7, "magnetic_order": "none"}, "notes_on_the_results": {"notes": ["Another cut of this face gives 0.45 J/m².", "The remaining notes are on the crystal's structure and ground state.", "Learned potentials relaxed some other structures of this formula and put them higher, and DFT didn't calculate them, so one may still be lower."]}, "run_times": {"this_property": ["The learned potential PET-OMat, first guess at the structure, which DFT may not use (8 atoms): 17 s on 4 vCPUs (Intel Xeon).", "The learned potential PET-OMat, screening and relaxations of candidate slabs, 3 runs (at most 112 atoms): from 38 s (1 face) to 4.0 min (12 faces) on 16 vCPUs, summing to 5.3 min.", "r²SCAN relaxation in a fixed cell (24 atoms, 48 k-points, cell with vacuum, 5 steps): 30 s on 16 vCPUs (AMD EPYC).", "r²SCAN relaxation in a fixed cell (24 atoms, 48 k-points, cell with vacuum, 6 steps): 4 s on one H100 GPU.", "r²SCAN single point (24 atoms, 108 k-points, cell with vacuum): 22 s on 16 vCPUs (AMD EPYC).", "r²SCAN single point, 2 runs (8 atoms): 20 s (1,134 k-points) and 67 s (1,296 k-points) on 4 vCPUs (AMD EPYC).", "r²SCAN single point (24 atoms, 108 k-points, cell with vacuum): 4 s on one H100 GPU.", "r²SCAN relaxation in a fixed cell, 3 runs (24 atoms, 36 k-points, cell with vacuum): from 12 s to 53 s (both of those: 5 steps) on 16 vCPUs, summing to 1.7 min.", "r²SCAN single point, 3 runs (24 atoms, 81 k-points, cell with vacuum): 15 to 54 s each on 16 vCPUs (Intel Xeon), summing to 1.9 min.", "r²SCAN single point (8 atoms, 1,458 k-points): 45 s on 4 vCPUs (Intel Xeon).", "Together these used 2.8 vCPU-hours and 8 s of an H100.", "These runs were for 5 cuts of its faces together."]}}